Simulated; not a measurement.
{"formula": "Sr2YTcO6", "space_group": "P2_1/c", "property": "band gap", "method": {"name": "HSE06, without phonons or spin–orbit coupling", "program": "dft", "known_error": "In our one test on a magnet of a 4d or 5d metal HSE06's gap was about 2 eV wider than the measured one, and in 44 magnetic insulators of 3d metals it missed by 0.7 eV on average."}, "notes": ["Coordinates of k are in the reciprocal axes of the conventional cell.", "The remaining notes are on the crystal's structure and ground state.", "r²SCAN can choose the wrong magnetic order, or give one to a crystal that really has none."], "caution": "Some of these results are doubtful; see the notes after them.", "values": {"band_gap_eV": 1.44, "gap_type": "direct", "valence_top_at": "zone-boundary point k = (0.5, 0.5, 0)", "conduction_bottom_at": "zone-boundary point k = (0.5, 0.5, 0)", "least_direct_gap_eV": 1.44}, "structure": {"cell": {"a": 5.8, "b": 5.836, "c": 9.978, "beta": 125.41}, "sites": [["Sr", "4e", 0.26, 0.0331, 0.7498], ["Y", "2a", 0, 0, 0], ["Tc", "2d", 0.5, 0, 0.5], ["O", "4e", 0.1932, 0.0168, 0.2683], ["O", "4e", 0.2721, 0.7057, 0.0416], ["O", "4e", 0.3427, 0.2347, 0.041]], "relaxed_in": "r²SCAN", "starting_structure": "a calculated one from the Alexandria database"}, "ground_state": {"method": "r²SCAN", "program": "dft", "energy_above_hull_meV_per_atom": 0, "band_gap_eV": 0.08, "magnetic_order": "ferromagnetic", "kind_of_order_is_decided_in_this_method": false}, "notes_on_the_results": {"notes": ["Both edges belong to the majority spin.", "HSE06 can hold up moments and open a false gap in a compound of a 4d or 5d metal that is really a metal, as many ruthenates and molybdates are.", "The remaining notes are on the crystal's structure and ground state.", "The magnetic order is undecided, since the lowest states are too close to rank with confidence."]}, "run_times": {"this_property": ["HSE06 single point with band energies (20 atoms, 36 k-points, bands at 9 k-points, spin-polarised): 1.7 min on 16 vCPUs (Intel Xeon)."]}}